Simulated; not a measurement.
{"material": "amorphous Zr₀.₈Er₀.₂O₁.₉ on monolayer MoS₂", "family": "amorphous insulators on monolayer channels", "design": {"channel": "MoS2", "host": "Zr", "guest": "Er", "share": 0.2, "nitrogen": 0}, "what": "one periodic stack of amorphous Zr₀.₈Er₀.₂O₁.₉ and monolayer MoS₂, with two interfaces", "formula": "Er8Mo12Zr32H8O80S24", "method": "A stack is periodic, with one perfect trigonal prismatic sheet of 12 formula units between the two faces of a film of the insulator. The film was melted and quenched alone by the learned potential PET-MAD, with every mass set to 25 u, and four hydrogens on each face, which extra anions balance (two H₂O in an oxide). Restraints kept it within 21 Å, the anions apart, and each hydrogen on an anion near its face. That potential, with D3's dispersion, laid the sheet on the film and set the stack's height. Then r²SCAN+rVV10 relaxed its atoms for up to about eight steps at Γ, and r²SCAN at one other k-point lined up the sheet and the film's middle by the potentials at their atoms. The insulator's edges are medians over 6 cells of the glass alone, which PET-MAD quenched and r²SCAN relaxed. They are from PBE0 with 1/ε∞ of exact exchange, in one snapshot of PET-MAD's zero-point and 300 K vibrations. The sheet is cut from the 2H crystal, as r²SCAN+rVV10 relaxes that. Its edges are the free sheet's in HSE06, each moved as spin–orbit coupling moves r²SCAN's. The code is our DFT code, but for the crystal, the spin–orbit shifts and the glass's ε∞, which are VASP's.", "check_against_measurements": {"summary": "This method failed its check, against 20 barriers for holes by photoemission on MoS₂ and WS₂ of one or more layers. A change of insulator was 1.31 eV off (root mean square), where 0.5 was allowed and predicting no change gives 1.28. The values were 1.0 eV off, and the worst, one each of TiO₂ and ZnO, 2.5 eV. Three changes of channel on silica were 0.95 eV off, against 0.57. Six conduction edges by internal photoemission were from 0.4 eV too low to 1.4 eV too high. These figures are from before hydrogen was tethered to the anions in the melt. The channel's gap, which the barrier for electrons subtracts, is unchecked, as are the density, the permittivity and the bonds.", "properties": {}}, "known_limit": "Where our DFT code holds a lanthanide's 4f shell in the core, it uses pslibrary's PAW files with an added f projector. That projector was set by agreement with VASP, so a repeat in VASP isn't wholly independent.", "caveats": ["The barriers rest on the dipoles of the film's faces, which the potential and the assumed amount of hydrogen set, and the standard errors leave that out. The potential feels no long-range field, and nothing keeps a film unpolarised. So a stack's barriers are for the film's middle, between faces whose own can differ by 2 eV. An insulator that is grown on a sheet may meet it quite differently, and its screening of the sheet's gap isn't included.", "A stack has a gap if r²SCAN gives it over 0.3 eV at its one k-point. The others are averaged in, and the mean is unsound if they are the majority.", "The learned potential treated Er as Y. DFT has Er with its 4f shell in the core, so the edges leave out any 4f levels.", "By our own rule, a cell is partly crystallised if its cations' strongest Bragg peak is over half a perfect crystal's. Glassy ones have 0.15 to 0.4 of it, and some lie between.", "The hybrid's gaps of these glasses can miss those of real films by about 2 eV either way. Silica's is 9.9 eV against a measured 8.9 (Afanas'ev and Stesmans, 2000).", "The quick quench leaves defects in some films, such as molecules of water, or silicon with under four anions."], "against_photoemission": "This very pair wasn't compared. In the check's ZrO₂ on monolayer MoS₂, the barrier for holes is 1.51 eV below one group's measured value. In the check's ZrO₂ on multilayer MoS₂, the barrier for holes is 0.23 eV above one group's measured value. Those two groups' measurements conflict by about 1.7 eV, once the calculated change with thickness is allowed for. This design may miss by another amount.", "this_stack": {"electron_barrier_ev": 2.092, "hole_barrier_ev": 1.412, "r2scan_gap_at_one_k_point_ev": 2.136}, "mean_of_all_stacks": {"electron_barrier_ev": 2.247, "hole_barrier_ev": 1.257, "percent_with_a_gap": 100.0}, "partly_crystallised": false, "strongest_bragg_peak_of_the_cations": 0.257, "closest_pair_across_without_hydrogen": {"atoms": "S–O", "angstrom": 3.06}, "hydrogens_on_no_anion": 0, "oxygens_with_two_or_more_hydrogens": 0, "quench_ps": 13.8, "structure_from_learned_potential": {"lattice_angstrom": [[11.0, 0.0, 0.0], [-5.5, 9.526, 0.0], [0.0, 0.0, 26.439]], "sites_fractional": [["Mo", 0.1702, 0.6736, 0.0504], ["S", 0.8354, 0.3396, 0.9918], ["S", 0.8382, 0.3427, 0.1093], ["Mo", 0.3351, 0.0054, 0.052], ["S", 0.0033, 0.6737, 0.9916], ["S", 0.0034, 0.6734, 0.1092], ["Mo", 0.1711, 0.1735, 0.0506], ["S", 0.8365, 0.8396, 0.992], ["S", 0.8369, 0.8401, 0.1096], ["Mo", 0.3372, 0.5071, 0.0505], ["S", 0.0039, 0.173, 0.9916], ["S", 0.0049, 0.174, 0.1088], ["Mo", 0.5034, 0.84, 0.051], ["S", 0.1709, 0.5071, 0.9915], ["S", 0.1702, 0.5069, 0.1085], ["Mo", 0.5032, 0.342, 0.052], ["S", 0.1708, 0.0063, 0.9923], ["S", 0.1683, 0.0066, 0.11], ["Mo", 0.6698, 0.6733, 0.0508], ["S", 0.338, 0.3406, 0.9922], ["S", 0.3354, 0.3409, 0.1099], ["Mo", 0.8367, 0.0064, 0.0507], ["S", 0.5039, 0.6743, 0.992], ["S", 0.5033, 0.6735, 0.1096], ["Mo", 0.6707, 0.1738, 0.0517], ["S", 0.3377, 0.8415, 0.9924], ["S", 0.3362, 0.8386, 0.11], ["Mo", 0.8364, 0.5073, 0.0504], ["S", 0.5021, 0.1742, 0.9949], ["S", 0.5034, 0.1741, 0.1106], ["Mo", 0.0034, 0.8398, 0.0507], ["S", 0.6686, 0.5063, 0.9921], ["S", 0.6714, 0.5087, 0.1099], ["Mo", 0.0036, 0.3405, 0.0502], ["S", 0.6696, 0.0073, 0.9923], ["S", 0.6705, 0.0064, 0.11], ["O", 0.8544, 0.0852, 0.7311], ["O", 0.2571, 0.5316, 0.6048], ["O", 0.4632, 0.8129, 0.675], ["O", 0.9978, 0.4665, 0.5716], ["O", 0.2496, 0.9575, 0.3781], ["Zr", 0.6696, 0.9711, 0.6844], ["Zr", 0.8671, 0.8461, 0.3391], ["Er", 0.796, 0.4107, 0.3525], ["O", 0.3831, 0.5161, 0.421], ["Zr", 0.6565, 0.2497, 0.6271], ["O", 0.782, 0.9652, 0.306], ["Zr", 0.677, 0.2246, 0.8245], ["O", 0.71, 0.7504, 0.8354], ["O", 0.8018, 0.2072, 0.3506], ["O", 0.1544, 0.7476, 0.6837], ["Zr", 0.8793, 0.3865, 0.5085], ["O", 0.9997, 0.5576, 0.3241], ["O", 0.112, 0.757, 0.7819], ["Zr", 0.7612, 0.9315, 0.7972], ["O", 0.2224, 0.4796, 0.5039], ["O", 0.1978, 0.2355, 0.5361], ["O", 0.5363, 0.9007, 0.3873], ["O", 0.0277, 0.1425, 0.6451], ["Zr", 0.5304, 0.9967, 0.5521], ["O", 0.3636, 0.0076, 0.6964], ["O", 0.2793, 0.2313, 0.7374], ["O", 0.079, 0.9499, 0.6794], ["O", 0.4407, 0.5502, 0.6929], ["Zr", 0.9865, 0.7826, 0.7301], ["O", 0.1338, 0.2355, 0.4326], ["O", 0.842, 0.745, 0.5568], ["O", 0.5834, 0.9887, 0.2616], ["O", 0.5458, 0.3161, 0.6741], ["O", 0.748, 0.4679, 0.6113], ["Zr", 0.6705, 0.5468, 0.5542], ["Zr", 0.9704, 0.5688, 0.6398], ["O", 0.0174, 0.278, 0.2942], ["O", 0.0517, 0.5768, 0.4758], ["O", 0.6837, 0.2426, 0.5437], ["Zr", 0.447, 0.6725, 0.6234], ["Zr", 0.3011, 0.1177, 0.5343], ["Er", 0.3475, 0.8266, 0.7419], ["O", 0.9554, 0.9363, 0.7655], ["Zr", 0.3138, 0.4521, 0.7481], ["O", 0.8689, 0.1973, 0.2027], ["O", 0.1531, 0.991, 0.5844], ["O", 0.985, 0.8145, 0.2934], ["O", 0.4327, 0.1013, 0.5921], ["O", 0.8646, 0.0837, 0.4212], ["Zr", 0.2296, 0.127, 0.396], ["O", 0.3321, 0.2859, 0.3494], ["O", 0.9209, 0.0343, 0.5573], ["O", 0.9403, 0.7465, 0.3895], ["O", 0.773, 0.6316, 0.753], ["O", 0.561, 0.1659, 0.8846], ["O", 0.518, 0.1224, 0.4148], ["O", 0.358, 0.2285, 0.4564], ["Zr", 0.8909, 0.2956, 0.7208], ["O", 0.6507, 0.0582, 0.6163], ["Er", 0.0612, 0.2925, 0.5832], ["Zr", 0.3439, 0.3974, 0.4902], ["O", 0.7967, 0.8513, 0.4679], ["O", 0.6237, 0.9944, 0.4839], ["O", 0.3584, 0.8339, 0.589], ["O", 0.0585, 0.5635, 0.8686], ["Zr", 0.1642, 0.5209, 0.2979], ["Zr", 0.9755, 0.0781, 0.4836], ["O", 0.2185, 0.724, 0.3968], ["O", 0.0379, 0.0465, 0.3588], ["Zr", 0.9324, 0.9121, 0.6093], ["O", 0.5608, 0.8095, 0.558], ["Zr", 0.803, 0.1471, 0.2726], ["Zr", 0.1136, 0.7688, 0.3359], ["Zr", 0.3742, 0.9103, 0.4279], ["O", 0.2594, 0.7384, 0.2963], ["Zr", 0.4731, 0.491, 0.3597], ["Er", 0.5285, 0.8054, 0.3141], ["O", 0.0861, 0.7265, 0.5907], ["O", 0.8759, 0.3331, 0.6461], ["O", 0.3722, 0.5687, 0.3129], ["O", 0.7425, 0.457, 0.8585], ["Zr", 0.0583, 0.5565, 0.7946], ["Zr", 0.0602, 0.1132, 0.7157], ["O", 0.4554, 0.4822, 0.7996], ["O", 0.9633, 0.5146, 0.7191], ["O", 0.7847, 0.3171, 0.4348], ["O", 0.5923, 0.325, 0.7818], ["Zr", 0.5917, 0.7852, 0.4863], ["O", 0.1267, 0.4871, 0.2242], ["Zr", 0.0062, 0.2167, 0.3677], ["O", 0.621, 0.4368, 0.3843], ["O", 0.7359, 0.3049, 0.276], ["Zr", 0.2069, 0.5601, 0.4342], ["O", 0.4815, 0.3413, 0.5341], ["Zr", 0.4447, 0.1931, 0.7331], ["O", 0.5416, 0.5841, 0.5023], ["Zr", 0.692, 0.1015, 0.4142], ["O", 0.6471, 0.6953, 0.3416], ["O", 0.762, 0.8704, 0.6548], ["O", 0.101, 0.9864, 0.4755], ["O", 0.9489, 0.2516, 0.508], ["O", 0.2507, 0.5955, 0.7718], ["O", 0.7751, 0.5161, 0.4944], ["O", 0.5748, 0.5925, 0.6098], ["O", 0.8839, 0.6904, 0.663], ["Er", 0.9327, 0.7516, 0.473], ["Zr", 0.2443, 0.9068, 0.6307], ["Er", 0.6525, 0.5497, 0.679], ["O", 0.3759, 0.7455, 0.4723], ["O", 0.7406, 0.0771, 0.8317], ["O", 0.4571, 0.0433, 0.7917], ["Er", 0.2024, 0.6506, 0.5454], ["O", 0.0957, 0.3231, 0.7316], ["Zr", 0.6575, 0.5574, 0.815], ["O", 0.3647, 0.9868, 0.4997], ["O", 0.8806, 0.3504, 0.7953], ["O", 0.1142, 0.4316, 0.3753], ["O", 0.6729, 0.1695, 0.7069], ["Er", 0.5889, 0.3216, 0.4573], ["O", 0.5942, 0.8741, 0.7557], ["H", 0.9606, 0.2809, 0.1998], ["H", 0.7438, 0.3513, 0.2443], ["H", 0.1602, 0.5647, 0.201], ["H", 0.5154, 0.01, 0.2479], ["H", 0.821, 0.4993, 0.8815], ["H", 0.0869, 0.6106, 0.9006], ["H", 0.4155, 0.0365, 0.8246], ["H", 0.5506, 0.2062, 0.9154]]}, "structure_after_r2scan": {"lattice_angstrom": [[11.0, 0.0, 0.0], [-5.5, 9.526, 0.0], [0.0, 0.0, 26.439]], "sites_fractional": [["Mo", 0.191, 0.7714, 0.0469], ["S", 0.8571, 0.4369, 0.9879], ["S", 0.858, 0.437, 0.1062], ["Mo", 0.357, 0.1037, 0.0471], ["S", 0.0238, 0.7706, 0.9878], ["S", 0.0242, 0.7709, 0.106], ["Mo", 0.1913, 0.2712, 0.0466], ["S", 0.8575, 0.9377, 0.9877], ["S", 0.8576, 0.938, 0.1061], ["Mo", 0.3579, 0.6044, 0.0467], ["S", 0.0242, 0.2709, 0.9875], ["S", 0.0252, 0.2712, 0.1054], ["Mo", 0.5244, 0.9379, 0.0465], ["S", 0.1911, 0.6049, 0.9878], ["S", 0.1911, 0.6045, 0.1057], ["Mo", 0.5243, 0.4386, 0.0473], ["S", 0.1909, 0.1038, 0.9878], ["S", 0.1904, 0.1043, 0.1059], ["Mo", 0.6913, 0.7712, 0.0469], ["S", 0.3583, 0.4381, 0.9877], ["S", 0.3571, 0.4378, 0.1061], ["Mo", 0.8575, 0.1043, 0.0469], ["S", 0.5248, 0.7711, 0.9876], ["S", 0.5244, 0.7713, 0.1058], ["Mo", 0.6912, 0.2702, 0.0471], ["S", 0.3573, 0.9378, 0.9877], ["S", 0.3579, 0.9375, 0.106], ["Mo", 0.8574, 0.6037, 0.047], ["S", 0.5241, 0.2719, 0.989], ["S", 0.5242, 0.2708, 0.1062], ["Mo", 0.0239, 0.9375, 0.0469], ["S", 0.691, 0.6042, 0.9879], ["S", 0.6915, 0.6049, 0.1062], ["Mo", 0.0243, 0.4374, 0.0467], ["S", 0.6916, 0.1044, 0.9876], ["S", 0.6904, 0.1032, 0.1059], ["O", 0.846, 0.0573, 0.7318], ["O", 0.2519, 0.5019, 0.606], ["O", 0.4554, 0.7835, 0.6761], ["O", 0.9952, 0.4374, 0.5734], ["O", 0.2462, 0.9305, 0.38], ["Zr", 0.6615, 0.943, 0.6853], ["Zr", 0.8636, 0.8203, 0.3431], ["Er", 0.7905, 0.381, 0.3556], ["O", 0.3811, 0.4883, 0.4223], ["Zr", 0.6488, 0.2212, 0.6275], ["O", 0.7777, 0.94, 0.3099], ["Zr", 0.6681, 0.1995, 0.8263], ["O", 0.7015, 0.7223, 0.8355], ["O", 0.7993, 0.183, 0.3526], ["O", 0.1484, 0.7161, 0.6833], ["Zr", 0.8749, 0.3596, 0.5101], ["O", 0.992, 0.5271, 0.3282], ["O", 0.1071, 0.7295, 0.7809], ["Zr", 0.7526, 0.9052, 0.7984], ["O", 0.2207, 0.4526, 0.506], ["O", 0.1921, 0.2068, 0.5369], ["O", 0.533, 0.8745, 0.3877], ["O", 0.0263, 0.1235, 0.646], ["Zr", 0.5233, 0.9658, 0.5532], ["O", 0.3551, 0.9771, 0.6967], ["O", 0.2715, 0.2036, 0.7374], ["O", 0.0692, 0.9205, 0.68], ["O", 0.4375, 0.5212, 0.6939], ["Zr", 0.9764, 0.7545, 0.7307], ["O", 0.1353, 0.2111, 0.4349], ["O", 0.8358, 0.7177, 0.5578], ["O", 0.579, 0.958, 0.2639], ["O", 0.539, 0.2875, 0.6752], ["O", 0.7403, 0.4402, 0.6125], ["Zr", 0.6634, 0.5173, 0.5547], ["Zr", 0.9645, 0.5413, 0.6406], ["O", 0.0114, 0.2481, 0.2963], ["O", 0.0499, 0.5484, 0.4782], ["O", 0.6785, 0.2152, 0.5449], ["Zr", 0.4418, 0.6431, 0.6248], ["Zr", 0.2946, 0.0872, 0.5348], ["Er", 0.341, 0.7996, 0.7418], ["O", 0.9461, 0.9075, 0.7661], ["Zr", 0.3074, 0.4244, 0.7488], ["O", 0.8631, 0.1813, 0.2053], ["O", 0.1461, 0.9616, 0.5853], ["O", 0.9785, 0.7867, 0.2968], ["O", 0.4252, 0.0708, 0.5928], ["O", 0.8636, 0.0614, 0.4237], ["Zr", 0.2287, 0.1018, 0.3967], ["O", 0.3293, 0.2602, 0.3502], ["O", 0.9171, 0.0087, 0.5586], ["O", 0.9375, 0.7226, 0.3935], ["O", 0.7624, 0.601, 0.753], ["O", 0.5489, 0.1403, 0.8871], ["O", 0.5155, 0.0962, 0.4174], ["O", 0.3552, 0.1983, 0.4583], ["Zr", 0.8796, 0.2654, 0.7221], ["O", 0.6426, 0.0293, 0.6173], ["Er", 0.062, 0.2688, 0.5831], ["Zr", 0.3398, 0.3683, 0.491], ["O", 0.7941, 0.8249, 0.4687], ["O", 0.6181, 0.9649, 0.4848], ["O", 0.351, 0.802, 0.5898], ["O", 0.0279, 0.5304, 0.8675], ["Zr", 0.161, 0.4976, 0.2998], ["Zr", 0.975, 0.0539, 0.4856], ["O", 0.2158, 0.6956, 0.3983], ["O", 0.0355, 0.021, 0.3616], ["Zr", 0.9259, 0.883, 0.6097], ["O", 0.5553, 0.7808, 0.5594], ["Zr", 0.7981, 0.1226, 0.2749], ["Zr", 0.1054, 0.7397, 0.3389], ["Zr", 0.3708, 0.8827, 0.4292], ["O", 0.2456, 0.7093, 0.297], ["Zr", 0.4699, 0.4659, 0.3606], ["Er", 0.534, 0.7819, 0.3164], ["O", 0.0793, 0.6967, 0.5903], ["O", 0.8655, 0.3062, 0.6479], ["O", 0.3712, 0.5487, 0.315], ["O", 0.7323, 0.4277, 0.8598], ["Zr", 0.0531, 0.5289, 0.7923], ["Zr", 0.0528, 0.0864, 0.7161], ["O", 0.4462, 0.4531, 0.8009], ["O", 0.9543, 0.4869, 0.7198], ["O", 0.7796, 0.2901, 0.4364], ["O", 0.5802, 0.2931, 0.7828], ["Zr", 0.5884, 0.7575, 0.4879], ["O", 0.1215, 0.4576, 0.2257], ["Zr", 0.0044, 0.1918, 0.3694], ["O", 0.6166, 0.4081, 0.3866], ["O", 0.7285, 0.2787, 0.28], ["Zr", 0.2047, 0.5336, 0.4361], ["O", 0.4778, 0.3132, 0.5349], ["Zr", 0.4342, 0.162, 0.7336], ["O", 0.5377, 0.5563, 0.5034], ["Zr", 0.6885, 0.0734, 0.4155], ["O", 0.6455, 0.6698, 0.3439], ["O", 0.757, 0.8463, 0.6552], ["O", 0.0966, 0.9577, 0.478], ["O", 0.9474, 0.2271, 0.5096], ["O", 0.2485, 0.5727, 0.7718], ["O", 0.7715, 0.4896, 0.4955], ["O", 0.5719, 0.5658, 0.6111], ["O", 0.8756, 0.6617, 0.6636], ["Er", 0.927, 0.7275, 0.4759], ["Zr", 0.2376, 0.8767, 0.6307], ["Er", 0.6463, 0.5181, 0.6791], ["O", 0.3729, 0.7171, 0.4737], ["O", 0.7305, 0.0511, 0.8326], ["O", 0.4442, 0.0107, 0.7919], ["Er", 0.1961, 0.6192, 0.5469], ["O", 0.0869, 0.2961, 0.7352], ["Zr", 0.6491, 0.5291, 0.8158], ["O", 0.3575, 0.9546, 0.501], ["O", 0.8699, 0.3246, 0.7955], ["O", 0.1154, 0.4057, 0.3764], ["O", 0.6633, 0.139, 0.7082], ["Er", 0.5859, 0.2951, 0.4582], ["O", 0.5858, 0.8478, 0.7568], ["H", 0.9538, 0.2672, 0.2025], ["H", 0.732, 0.3227, 0.2481], ["H", 0.1534, 0.534, 0.2019], ["H", 0.5082, 0.9739, 0.2491], ["H", 0.8261, 0.4725, 0.8746], ["H", 0.0867, 0.5908, 0.894], ["H", 0.4036, 0.0036, 0.8251], ["H", 0.5325, 0.2004, 0.9091]]}, "definitions": "The barrier for holes is the channel's valence edge less the insulator's, and that for electrons is the insulator's conduction edge less the channel's. By our own rule, the glass's valence edge passes over one filled level for every 20 anions, which in oxides usually puts it 0.2 to 0.7 eV under the highest, and with nitrogen can put it further. Its conduction edge passes over up to as many empty levels that are spread over fewer than ten atoms.", "run_times": ["r²SCAN and HSE06 on the channel in our DFT code, 2 runs (3 to 12 atoms): 8 to 30 s each on 16 vCPUs (AMD EPYC, Intel Xeon).", "melt, quench and vibrations of the glass with PET-MAD, 6 runs (87 atoms): 1,726 to 1,826 s each on 4 vCPUs (AMD EPYC).", "r²SCAN relaxation of the glass in our DFT code, 6 runs (87 atoms): 86 to 186 s each on 16 vCPUs (AMD EPYC).", "levels of the glass in our DFT code, once with HSE06 and twice with dielectric-dependent PBE0, 6 runs (87 atoms): 162 to 444 s each on 16 vCPUs (AMD EPYC, Intel Xeon).", "melt and quench of the film with PET-MAD, 16 runs (128 atoms): 2,053 to 2,733 s each on 4 vCPUs (AMD EPYC).", "relaxation of the sheet on the film with PET-MAD and D3, 16 runs (164 atoms): 289 to 742 s each on 4 vCPUs (AMD EPYC, Intel Xeon).", "r²SCAN+rVV10 relaxation of the stack in our DFT code, 16 runs (164 atoms): 76 to 183 s each on 16 vCPUs (AMD EPYC, Intel Xeon)."]}